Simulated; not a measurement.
{"series": "the step H in the O vacancy → the vacancy + H on a nearby anion, in a cell of charge +1, at the O vacancy of amorphous Al₂O₃ in a stack of amorphous Al₂O₃ on amorphous InGa₃Zn₂O₈, by its depth at interface 2, amorphous InGa₃Zn₂O₈ over amorphous Al₂O₃", "what_changes": "its depth, and with it the local bonds and strain, which differ from site to site", "about": "These values are gathered from the members' own records, and the series may have further members that aren't given here. A pair of members is compared in the methods that have both. The methods disagree on it if two put it in opposite orders, each by more than any stated margin, and it's otherwise too close to tell if one is within that margin. Signs are counted likewise. A percentage is null where the mean size is within the margin. Agreement between methods doesn't show that they're right.", "quantities": [{"quantity": "the barrier from the start, in eV", "methods_and_checks": ["Plane-wave PAW DFT, with waves that fade out about a cutoff of 510 eV and end at 561, the one k-point (¼, ¼, ¼) and 0.01 eV of Gaussian smearing. A learned potential proposed each route, and r²SCAN and HSE06 each relaxed its ends and its elastic band, unless a member's note says otherwise. The other hybrids are single points on HSE06's path, and the other functionals on r²SCAN's. Each member has its own lowest route, so the partner atoms can differ, as well as what the series changes. A route has a start and an end. Each is this route's own local minimum, with the reactants or the products side by side, and their lowest form can lie well under it. Against 10 measured activation energies of H₂'s reaction with dangling bonds and of the H's loss, with zero-point terms, HSE06 was 0.35 eV off on average (16% of their size). That missed our marks, but beat predicting no change between like cases. The others' mean misses were: HISS 0.36 eV (17%), r²SCAN 0.39 eV (18%). At the Si and Ge of a channel, its barriers counted from H₂ in the gas were on average 0.33 eV too low (21%), and its energies to free an H atom 0.48 eV too high (18%). Some of the measured barriers count from H₂ dissolved in the oxide, which could move that first error by 0.1 eV (6%) either way. Those are all in Si, SiGe, SiC or SiO₂, and no other material's, passivant's or step's energy was checked."], "members": [{"member": "at a depth of 0.4 Å (O214, which was bonded to two Al, one Ga and one In)", "note": "In r²SCAN another route's end, with the products placed otherwise, lies 0.59 eV under this one's, so the barrier from there is that much higher.", "HSE06": 1.78, "HISS": 1.87, "r²SCAN": 1.78}, {"member": "at a depth of 1.3 Å (O194, which was bonded to three Al)", "HSE06": 1.84, "HISS": 2.07, "r²SCAN": 1.92}, {"member": "at a depth of 1.9 Å (O73, which was bonded to two Al)", "note": "In HSE06 the path passes a well of at least 0.22 eV, so it is more than one step, and only one of its tops was climbed.", "HSE06": 2.64, "HISS": 2.88, "r²SCAN": 2.69}, {"member": "at a depth of 5.1 Å (O234, which was bonded to three Al)", "note": "In r²SCAN another route's end, with the products placed otherwise, lies 0.54 eV under this one's, so the barrier from there is that much higher.", "HSE06": 1.9, "HISS": 2.08, "r²SCAN": 1.95}], "agreement": {"margin": 0.05, "all methods": {"on_each_member's_sign": {"agree": 4, "disagree": 0}, "on_each_pair's_order": {"agree": 5, "disagree": 0, "too_close_to_tell": 1}}, "HISS against HSE06": {"on_each_member's_sign": {"agree": 4, "disagree": 0}, "on_each_pair's_order": {"agree": 5, "disagree": 0, "too_close_to_tell": 1}, "mean_difference": 0.185, "mean_absolute_difference_as_percent_of_the_mean_size": 9.1, "mean_absolute_difference_in_changes_between_members_as_percent_of_their_mean_size": 18.9}, "r²SCAN against HSE06": {"on_each_member's_sign": {"agree": 4, "disagree": 0}, "on_each_pair's_order": {"agree": 5, "disagree": 0, "too_close_to_tell": 1}, "mean_difference": 0.045, "mean_absolute_difference_as_percent_of_the_mean_size": 2.2, "mean_absolute_difference_in_changes_between_members_as_percent_of_their_mean_size": 9.1}}}, {"quantity": "the reverse barrier, in eV", "methods_and_checks": ["Plane-wave PAW DFT, with waves that fade out about a cutoff of 510 eV and end at 561, the one k-point (¼, ¼, ¼) and 0.01 eV of Gaussian smearing. A learned potential proposed each route, and r²SCAN and HSE06 each relaxed its ends and its elastic band, unless a member's note says otherwise. The other hybrids are single points on HSE06's path, and the other functionals on r²SCAN's. Each member has its own lowest route, so the partner atoms can differ, as well as what the series changes. A route has a start and an end. Each is this route's own local minimum, with the reactants or the products side by side, and their lowest form can lie well under it. Against 10 measured activation energies of H₂'s reaction with dangling bonds and of the H's loss, with zero-point terms, HSE06 was 0.35 eV off on average (16% of their size). That missed our marks, but beat predicting no change between like cases. The others' mean misses were: HISS 0.36 eV (17%), r²SCAN 0.39 eV (18%). At the Si and Ge of a channel, its barriers counted from H₂ in the gas were on average 0.33 eV too low (21%), and its energies to free an H atom 0.48 eV too high (18%). Some of the measured barriers count from H₂ dissolved in the oxide, which could move that first error by 0.1 eV (6%) either way. Those are all in Si, SiGe, SiC or SiO₂, and no other material's, passivant's or step's energy was checked."], "members": [{"member": "at a depth of 0.4 Å (O214, which was bonded to two Al, one Ga and one In)", "note": "In r²SCAN another route's end, with the products placed otherwise, lies 0.59 eV under this one's, so the barrier from there is that much higher.", "HSE06": 0.37, "HISS": 0.37, "r²SCAN": 0.28}, {"member": "at a depth of 1.3 Å (O194, which was bonded to three Al)", "HSE06": 0.9, "HISS": 0.96, "r²SCAN": 0.77}, {"member": "at a depth of 1.9 Å (O73, which was bonded to two Al)", "note": "In HSE06 the path passes a well of at least 0.22 eV, so it is more than one step, and only one of its tops was climbed.", "HSE06": 0.83, "HISS": 0.89, "r²SCAN": 0.66}, {"member": "at a depth of 5.1 Å (O234, which was bonded to three Al)", "note": "In r²SCAN another route's end, with the products placed otherwise, lies 0.54 eV under this one's, so the barrier from there is that much higher.", "HSE06": 0.25, "HISS": 0.29, "r²SCAN": 0.13}], "agreement": {"margin": 0.05, "all methods": {"on_each_member's_sign": {"agree": 4, "disagree": 0}, "on_each_pair's_order": {"agree": 6, "disagree": 0}}, "HISS against HSE06": {"on_each_member's_sign": {"agree": 4, "disagree": 0}, "on_each_pair's_order": {"agree": 6, "disagree": 0}, "mean_difference": 0.04, "mean_absolute_difference_as_percent_of_the_mean_size": 6.8, "mean_absolute_difference_in_changes_between_members_as_percent_of_their_mean_size": 8.3}, "r²SCAN against HSE06": {"on_each_member's_sign": {"agree": 4, "disagree": 0}, "on_each_pair's_order": {"agree": 6, "disagree": 0}, "mean_difference": -0.127, "mean_absolute_difference_as_percent_of_the_mean_size": 21.7, "mean_absolute_difference_in_changes_between_members_as_percent_of_their_mean_size": 10.4}}}, {"quantity": "the reaction energy, in eV", "methods_and_checks": ["Plane-wave PAW DFT, with waves that fade out about a cutoff of 510 eV and end at 561, the one k-point (¼, ¼, ¼) and 0.01 eV of Gaussian smearing. A learned potential proposed each route, and r²SCAN and HSE06 each relaxed its ends and its elastic band, unless a member's note says otherwise. The other hybrids are single points on HSE06's path, and the other functionals on r²SCAN's. Each member has its own lowest route, so the partner atoms can differ, as well as what the series changes. A route has a start and an end. Each is this route's own local minimum, with the reactants or the products side by side, and their lowest form can lie well under it. Against 10 measured activation energies of H₂'s reaction with dangling bonds and of the H's loss, with zero-point terms, HSE06 was 0.35 eV off on average (16% of their size). That missed our marks, but beat predicting no change between like cases. The others' mean misses were: HISS 0.36 eV (17%), r²SCAN 0.39 eV (18%). At the Si and Ge of a channel, its barriers counted from H₂ in the gas were on average 0.33 eV too low (21%), and its energies to free an H atom 0.48 eV too high (18%). Some of the measured barriers count from H₂ dissolved in the oxide, which could move that first error by 0.1 eV (6%) either way. Those are all in Si, SiGe, SiC or SiO₂, and no other material's, passivant's or step's energy was checked."], "members": [{"member": "at a depth of 0.4 Å (O214, which was bonded to two Al, one Ga and one In)", "note": "In r²SCAN another route's end, with the products placed otherwise, lies 0.59 eV under this one's, so the barrier from there is that much higher.", "HSE06": 1.41, "HISS": 1.5, "r²SCAN": 1.49}, {"member": "at a depth of 1.3 Å (O194, which was bonded to three Al)", "HSE06": 0.94, "HISS": 1.12, "r²SCAN": 1.15}, {"member": "at a depth of 1.9 Å (O73, which was bonded to two Al)", "note": "In HSE06 the path passes a well of at least 0.22 eV, so it is more than one step, and only one of its tops was climbed.", "HSE06": 1.81, "HISS": 1.99, "r²SCAN": 2.03}, {"member": "at a depth of 5.1 Å (O234, which was bonded to three Al)", "note": "In r²SCAN another route's end, with the products placed otherwise, lies 0.54 eV under this one's, so the barrier from there is that much higher.", "HSE06": 1.65, "HISS": 1.79, "r²SCAN": 1.82}], "agreement": {"margin": 0.05, "all methods": {"on_each_member's_sign": {"agree": 4, "disagree": 0}, "on_each_pair's_order": {"agree": 6, "disagree": 0}}, "HISS against HSE06": {"on_each_member's_sign": {"agree": 4, "disagree": 0}, "on_each_pair's_order": {"agree": 6, "disagree": 0}, "mean_difference": 0.148, "mean_absolute_difference_as_percent_of_the_mean_size": 10.2, "mean_absolute_difference_in_changes_between_members_as_percent_of_their_mean_size": 10.9}, "r²SCAN against HSE06": {"on_each_member's_sign": {"agree": 4, "disagree": 0}, "on_each_pair's_order": {"agree": 6, "disagree": 0}, "mean_difference": 0.17, "mean_absolute_difference_as_percent_of_the_mean_size": 11.7, "mean_absolute_difference_in_changes_between_members_as_percent_of_their_mean_size": 16.1}}}]}